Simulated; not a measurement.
{"formula": "Sc4Pd3Au", "space_group": "R-3m", "property": "Bader charges", "method": {"name": "r²SCAN, with Bader's analysis of the density", "program": "our DFT code", "known_error": "In our tests on over 100 crystals, our DFT code's and VASP's mean charges of an element differed by 0.01 e in the median, and by about 0.3 e at most, in perchlorates, where our DFT code's match a calculation with all the electrons."}, "notes": ["Sites are numbered by element in the order of the structure's list, and are given only where an element's atoms differ by 0.05 e or more.", "A Bader charge is not an oxidation state: in a salt it's usually smaller, and in an alloy it also counts how the atoms share the space.", "Our own script averages the atoms' charges, and gives any maximum of the density on a bond between two like atoms of a non-metal or metalloid to those atoms.", "Electrons between the atoms, as in an electride, count as an atom's unless the density has a maximum there.", "The values leave out spin–orbit coupling."], "values": {"mean_charges_e": {"Sc": 1.62, "Pd": -1.57, "Au": -1.77}, "charges_of_unlike_sites_e": {"Pd1": -1.61, "Pd2": -1.55}, "mean_basin_volumes_Å3": {"Sc": 10.9, "Pd": 24.9, "Au": 27.7}}, "structure": {"cell": {"a": 4.691, "c": 23.013}, "sites": [["Sc", "6c", 0, 0, 0.1233], ["Sc", "6c", 0, 0, 0.3737], ["Pd", "3a", 0, 0, 0], ["Pd", "6c", 0, 0, 0.252], ["Au", "3b", 0, 0, 0.5]], "relaxed_in": "r²SCAN", "starting_structure": "a calculated one from the Alexandria database"}, "ground_state": {"method": "r²SCAN", "program": "our DFT code", "energy_above_hull_meV_per_atom": 5, "magnetic_order": "none"}, "run_times": {"this_property": ["Our DFT code, r²SCAN single point with Bader charges (8 atoms, 784 k-points): 21 s on 4 vCPUs (AMD EPYC)."]}}